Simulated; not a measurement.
{"formula": "Sr2Ir", "space_group": "Fm-3m", "property": "electron–phonon coupling and superconductivity", "method": {"name": "Harmonic phonons and their coupling to the electrons by linear response in r²SCAN, without spin–orbit coupling, and then the isotropic Eliashberg equations, with an assumed μ* of 0.13, the conventional value (arXiv:cond-mat/9604124), which we take at the phonons' root mean square energy", "program": "dft", "known_error": "In our tests on 39 superconductors it gave 0.3 to 5.5 times the measured transition temperature, and typically 1.3 times, on 20 its λ was typically 1.5 times the value inferred from experiment, and a few metals that hardly superconduct, or don't, got transitions of up to 12 K."}, "notes": ["The mesh of phonons stands for a supercell 15 Å wide. The electrons' smearing of 0.4 eV, with which the phonons were calculated, can hide a weak charge-density wave. For the sums over the Fermi surface, the phonons and their coupling were interpolated onto a much denser mesh.", "Our own script gets the gap at 0 K, which is Δ and not 2Δ, from the isotropic transition by Mitrović's fit, the coherence length from that gap, and the penetration depth from λ and the plasma energy, as means over directions for a crystal without defects."], "caution": "Some of these results are doubtful; see the notes after them.", "structure": {"cell": {"a": 7.212}, "sites": [["Sr", "8c", 0.25, 0.25, 0.25], ["Ir", "4a", 0, 0, 0]], "relaxed_in": "r²SCAN", "starting_structure": "a calculated one from the Materials Project"}, "values": {"electron_phonon_coupling_lambda": 0.45, "lambda_by_the_element_that_moves": {"Sr": 0.28, "Ir": 0.17}, "three_lowest_branches_share_of_lambda_percent": 64, "most_strongly_coupled_share_of_the_zone_that_gives_half_of_lambda_percent": 42, "superconducting_temperature_K": 0.31, "superconducting_temperature_at_other_mu_star_K": {"0.10": 0.61, "0.16": 0.13}, "superconducting_temperature_anisotropic_K": 0.35, "superconducting_temperature_by_mcmillans_formula_K": 0.36, "superconducting_temperature_by_allen_and_dynes_formula_K": 0.37, "superconducting_gap_meV": 0.047, "london_penetration_depth_nm": 70, "coherence_length_nm": 1100, "sommerfeld_coefficient_with_phonon_enhancement_mJ_per_K2_per_mol_of_formula_units": 11, "states_of_both_spins_at_fermi_level_per_eV_per_atom": 1.04, "plasma_energy_eV": 3.4, "root_mean_square_fermi_speed_1e6_m_per_s": 0.37, "coupling_weighted_logarithmic_mean_phonon_energy_meV": 7.7, "coupling_weighted_root_mean_square_phonon_energy_meV": 9.6, "lambda_times_mean_square_phonon_energy_meV2": 41, "phonon_energy_below_which_half_of_lambda_lies_meV": 7.6, "highest_phonon_energy_meV": 20}, "ground_state": {"method": "r²SCAN", "program": "dft", "energy_above_hull_meV_per_atom": 156, "magnetic_order": "none"}, "notes_on_the_results": {"notes": ["The anisotropic transition temperature is from equations that let the gap vary over the Fermi surface, and follow the density of states away from the Fermi level. At a quarter of that temperature, the middle 90% of the states at the Fermi level have gaps of 0.040 to 0.059 meV, a spread of 37% of their mean. With a transition under 1 K, that spread is unsure, and isn't among the values.", "With an eighth of the points on the mesh for the Fermi surface, λ comes out within 1%, and the transition within 0.1 K. The full mesh's density of states is within 3% of the converged one. The phonons' own mesh wasn't refined. The phonons were calculated directly at none of the wavevectors that would double the primitive cell, so an instability there could be missed.", "The Fermi level lies on a narrow peak, where the density of states is 31% above its mean over about 0.2 eV either way. The smeared phonons don't feel that peak, and scattering would wash it out, so λ may be too high. Spin–orbit coupling is left out, which may matter with Ir."]}, "run_times": {"this_property": ["r²SCAN single point (3 atoms, 5×5×5 k-mesh): 5 s on 4 vCPUs (AMD EPYC).", "r²SCAN relaxation, 2 runs (3 atoms): 7 s (432 k-points, 3 steps) and 10 s (13×13×13 k-mesh, 2 steps) on 4 vCPUs (AMD EPYC).", "r²SCAN DFPT electron–phonon coupling with its ground state, Boltzmann resistivity and Eliashberg equations (3 atoms, 9×9×9 k-mesh, 3×3×3 q-mesh, 24×24×24 fine k- and q-mesh): 2.3 min on 16 vCPUs (AMD EPYC).", "Together these used 39 vCPU-minutes."]}}